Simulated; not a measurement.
{"formula": "K2CaI2Cl2", "space_group": "I4/mmm", "property": "spin–orbit splittings at the band edges", "method": {"name": "r²SCAN with spin–orbit coupling", "program": "dft", "known_error": "In our tests on 11 semiconductors with no atom heavier than tellurium, r²SCAN's split-off energies were typically 5% under the measured ones (in Carrier and Wei, arXiv:cond-mat/0403409), while its gaps are usually too narrow, and its spin splittings have had only one test against measurement (Sakano et al., arXiv:1205.3005)."}, "notes": ["The bands, and so the gap, were made self-consistent with spin–orbit coupling, with no atom moved.", "The crystal has an inversion, which with time reversal keeps every level twofold, so no band's spins are split.", "The remaining notes are on the crystal's structure and ground state.", "The gap of a halide in r²SCAN+rVV10 is typically 25 to 35% too narrow, by our tests.", "With spin–orbit coupling a gap in r²SCAN+rVV10 is usually too narrow, so it needn't be nearer the real one than the gap without."], "structure": {"cell": {"a": 5.276, "c": 17.894}, "sites": [["K", "4e", 0, 0, 0.3683], ["Ca", "2a", 0, 0, 0], ["I", "4e", 0, 0, 0.1726], ["Cl", "4c", 0, 0.5, 0]], "relaxed_in": "r²SCAN+rVV10", "starting_structure": "a calculated one from the Alexandria database"}, "values": {"r²SCAN_gap_without_the_coupling_eV": 4.76, "r²SCAN_gap_with_the_coupling_eV": 4.45, "valence_top_at": "Γ", "conduction_bottom_at": "Γ", "valence_spin_splitting_meV": 0, "valence_spin_splitting_coefficient_α_eV_Å": 0, "conduction_spin_splitting_meV": 0, "conduction_spin_splitting_coefficient_α_eV_Å": 0}, "ground_state": {"method": "r²SCAN+rVV10", "program": "dft", "energy_above_hull_meV_per_atom": 19, "magnetic_order": "none"}, "notes_on_the_results": {"notes": ["Without the coupling, the valence edge at Γ has three levels within 206 meV. With it, the second pair of levels there lies 146 meV lower than the first, and the third 583 meV lower. The closest fit to one threefold level has a split-off energy of 478 meV. That doesn't count as a value, since without the coupling another level lies 482 meV lower, and the coupling here may be strong enough to mingle the two.", "Without the coupling, the conduction edge isn't a threefold level that lies clear of the other bands, so it gets no split-off energy."]}, "run_times": {"this_property": ["r²SCAN single point, 2 runs (7 atoms): 7 s (36 k-points) and 13 s (147 k-points) on 4 vCPUs (Intel Xeon).", "r²SCAN single point with band energies, 2 runs (7 atoms, 36 k-points): 8 s (bands at 3 k-points) and 26 s (bands at 49 k-points) on 4 vCPUs (Intel Xeon).", "r²SCAN+SOC single point with band energies (7 atoms, 36 k-points, with a search for the band edges over many further k-points): 13 s on 16 vCPUs (Intel Xeon).", "Together these used 7.1 vCPU-minutes."]}}